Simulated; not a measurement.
{"formula": "YPd6Zn", "space_group": "P4/mmm", "property": "optical response and colour of a metal", "method": {"name": "r²SCAN", "program": "dft", "known_error": "In our tests on 21 metals, its reflectance near 633 nm missed the measured one by 4 percentage points in the median, but by 19 to 28 in copper, TiN and AuAl₂, and in an earlier test by 38 in VN."}, "notes": ["The spectrum is that of independent particles, without local fields or spin–orbit coupling. The free electrons' damping isn't calculated, but taken as 0.1 eV. The transitions between bands are smeared by 0.1 eV, and their lifetimes, which would smooth peaks and dips, are left out.", "A reflectance is a flat surface's at normal incidence, and the colour is that of its mirror reflection in daylight. They and ε are means over polarisations. The film is free-standing and has that mean ε, and the sunlight is AM1.5G. The sphere is far smaller than the wavelength, and a value for a range is a mean over photon energy. The dip is the lowest clear local minimum from 390 to 750 nm, and its place is only rough.", "The lowest plasmon is taken as the first energy at which ε₁ rises through zero with an ε₂ under 2, or under 5 if that zero is sharp. The strongest peak of energy loss can lie far higher. Over 8 eV ε₁ often grazes zero, so the plasmon can be many eV wide, and another zero could have counted. Its energy hasn't been tested against measurement."], "structure": {"cell": {"a": 4.029, "c": 7.834}, "sites": [["Y", "1a", 0, 0, 0], ["Pd", "1c", 0.5, 0.5, 0], ["Pd", "1d", 0.5, 0.5, 0.5], ["Pd", "4i", 0, 0.5, 0.2671], ["Zn", "1b", 0, 0, 0.5]], "relaxed_in": "r²SCAN", "starting_structure": "a calculated one from the Alexandria database"}, "values": {"unscreened_plasma_energy_of_free_electrons_eV": 4.18, "least_unscreened_plasma_energy_over_polarisations_eV": 4.07, "polarisation_of_plasmon_and_onset": "none, as they are those of the mean ε", "lowest_plasmon_eV": 9.58, "interband_onset_eV": null, "reflectance_percent": {"450 nm": 57, "550 nm": 52, "633 nm": 47, "650 nm": 48}, "permittivity_at_633_nm": {"ε1": 4.5, "ε2": 17}, "dip_in_reflectance": {"wavelength_nm": 610, "reflectance_percent": 47}, "interband_ε2": {"0.5 eV": 50, "0.75 eV": 50, "1 eV": 34, "1.25 eV": 21, "1.5 eV": 19, "2 eV": 17, "3 eV": 16, "5 eV": 7.0}, "colour_CIELAB": {"L*": 77, "a*": -3, "b*": -6, "C*": 7}, "sunlight_absorbed_by_an_opaque_piece_percent": 42, "daylight_through_a_10_nm_film_percent": 21, "width_of_hyperbolic_range_eV": 0.0, "absorption_of_a_small_sphere_in_water_um2_per_um3": {"400 to 700 nm": 13, "700 to 1350 nm": 6.4}, "mean_interband_ε2_from_800_to_2500_nm": 34}, "ground_state": {"method": "r²SCAN", "program": "dft", "energy_above_hull_meV_per_atom": 38, "magnetic_order": "none"}, "notes_on_the_results": {"notes": ["The free electrons' plasma energy is 4.18 eV (4.2 across c and 4.1 along c). The mean ε₁ first rises through zero at 1.54 eV, but with an ε₂ of 19 that is too damped to count as a plasmon. The lowest zero that is sharp, or has little loss, is the plasmon at 9.58 eV.", "Up to 8 eV, the mean ε₂ of the transitions between bands has a local peak of 25 at 2.4 eV. It is already over 1 at 0.3 eV, the lowest energy that is looked at, so no onset is given. A clear window, in which it stays under 1 just above the plasmon, is looked for only where the plasmon lies under 5 eV.", "The absorption of a small sphere of it in water has no strong, clear peak between 0.5 and 5 eV, but rises to 73 μm² per μm³ by 5 eV. The sphere's plasmon needs ε₁ near −3.5 and a small ε₂.", "From 0.65 eV to 0.83 eV, ε₁ is negative for one polarisation and positive for another, and that is the widest of several such stretches. But to count as hyperbolic it has to be larger in size than ε₂ in both, and no such range is 0.05 eV wide. Within that stretch it comes nearest at 0.70 eV, where ε is −23 + 60i across c and 1.8 + 49i along c."]}, "run_times": {"this_property": ["r²SCAN single point with independent-particle optics (8 atoms, 486 k-points, 141 bands, k·p interpolation between the k-points): 2.5 min on 4 vCPUs (AMD EPYC)."]}}